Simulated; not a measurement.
{"material": "amorphous Si₄₂B₂₉Ge₁₈Al₁₁ oxide", "family": "silicate glasses and oxynitrides", "design": {"base": "Si", "second": "B", "second_percent": 29, "third": "Ge", "third_percent": 18, "fourth": "Al", "fourth_percent": 11, "nitrogen": 0}, "nominal_atomic_percent": {"Al": 3.93, "B": 10.36, "Ge": 6.43, "O": 64.29, "Si": 15.0}, "method": "One cell of this glass, which learned potentials quenched from the melt and DFT then relaxed. One cell's values scatter about the glass's. Springs kept the hot anions from pairing. So fast a quench leaves more disorder than a real glass has, and the composition may really crystallise or unmix. VASP then calculated the cells in r²SCAN+rVV10 at one k-point, without spin. A cell counts as relaxed if no force is over 0.15 eV/Å. A learned potential proposes how the ions follow a strain or a field, and directions in which it slides are pinned. That can leave one cell's modulus a fifth too high. The moduli are Voigt's averages, an upper bound. Neighbours are counted within 1.32 times the cation's usual distance to its three nearest anions, and their means are over the cations. The mean bond length averages each kind of bond's median. The formation energy is from the elements' crystals and molecules, whose runs had their own cutoff and k-meshes, with no correction. The electrons' responses are plain r²SCAN's. The spectrum is of independent electrons on a finer mesh, with the empty bands raised by HSE06's shift. Tauc's line is fitted where α is 30,000 to 100,000 per cm, and no gap is given where it ends well below the cells' lowest transitions. The index is at 633 nm, from ε∞ in a finite field, with that spectrum's dispersion.", "check_against_measurements": {"summary": "Against measurements on dense films and bulk glasses of oxides and oxynitrides, this method's mean error, and its root-mean-square error in a change, were: density 1% low and 5% (45 cases); Young's modulus 18% low and 21% (29 cases); index 1% high and 3% (34 cases); dielectric constant κ 3% low and 37% (76 cases); Tauc gap 13% low and 23% (31 cases, and 1 with no value). Over amorphous materials of all sorts, they were 1% high and 2% for 50 bond lengths, and 1% high and 13% for 53 coordination numbers. No formation energy or thermal conductivity was compared.", "properties": {"density": {"bar": "met", "least_change_taken_as_resolved": "12%"}, "Young's modulus": {"bar": "missed, with an error in a change of 21% (23% among films), against a bar of 11% and 64% for predicting no change", "least_change_taken_as_resolved": "26%"}, "refractive index": {"bar": "missed, with an error in a change of 4.1% among films, against a bar of 3.5% and 19% for predicting no change", "least_change_taken_as_resolved": "7%"}, "dielectric constant κ": {"bar": "missed, with an error in a change of 37% (45% among films), against a bar of 15% and 90% for predicting no change", "least_change_taken_as_resolved": "57%"}, "Tauc gap": {"bar": "missed, with an error in a change of 23%, against a bar of 9% and 39% for predicting no change", "least_change_taken_as_resolved": "26%"}, "mean bond length": {"bar": "missed, with an error in a change of 2.7% among films, against a bar of 2% and 22% for predicting no change", "least_change_taken_as_resolved": "4%"}, "mean coordination number": {"bar": "missed, with an error in a change of 13% (15% among films), against a bar of 10% and 69% for predicting no change", "least_change_taken_as_resolved": "17%"}}}, "atoms_in_the_cell": {"Al": 4, "B": 10, "Ge": 7, "O": 65, "Si": 15}, "density_g_per_cm3": 2.575, "youngs_modulus_gpa": 51.148, "mean_coordination": 3.722, "mean_bond_length_angstrom": 1.603, "formation_energy_ev_per_atom": -2.628, "static_dielectric_constant": 4.482, "refractive_index": 1.525, "tauc_gap_ev": 5.926, "bulk_modulus_gpa": 34.999, "shear_modulus_gpa": 20.355, "electronic_dielectric_constant": 2.296, "hse06_gap_between_levels_at_gamma_ev": 5.581, "failures": [], "structure_from_the_learned_potential": {"cubic_cell_side_angstrom": 11.232, "positions_angstrom": {"Al": [[10.539, 10.626, 9.014], [6.375, 8.177, 6.528], [11.023, 7.746, 8.087], [8.122, 3.663, 11.147]], "B": [[5.741, 3.205, 6.965], [6.043, 10.336, 0.774], [8.426, 8.948, 8.532], [1.9, 9.358, 4.097], [8.808, 1.388, 10.173], [8.244, 7.509, 1.451], [2.415, 7.926, 9.413], [4.591, 8.989, 10.412], [2.387, 3.713, 7.002], [8.0, 10.405, 10.452]], "Ge": [[3.657, 1.302, 7.7], [8.435, 1.343, 4.584], [2.467, 10.845, 10.141], [11.047, 5.127, 10.678], [9.401, 1.762, 7.475], [9.585, 4.752, 8.151], [2.678, 5.052, 9.313]], "O": [[6.44, 3.557, 10.857], [4.373, 3.483, 1.31], [8.471, 1.94, 8.973], [2.786, 9.245, 5.126], [9.511, 7.598, 4.374], [2.919, 6.734, 9.778], [0.611, 6.79, 2.225], [1.126, 4.425, 9.805], [10.222, 3.324, 7.368], [7.893, 8.463, 7.451], [10.081, 0.821, 4.33], [3.251, 0.05, 6.586], [5.782, 4.108, 7.983], [5.388, 5.799, 0.436], [5.562, 1.571, 2.716], [0.579, 8.997, 4.149], [2.638, 4.937, 7.57], [2.481, 2.586, 7.789], [6.891, 5.973, 9.511], [10.367, 4.872, 3.34], [5.173, 1.966, 7.156], [10.203, 2.411, 2.322], [7.641, 9.502, 9.539], [8.163, 2.98, 4.044], [9.452, 4.491, 9.978], [7.369, 0.141, 3.939], [3.618, 0.608, 9.329], [3.938, 4.183, 10.1], [1.142, 2.065, 3.809], [2.05, 3.649, 5.703], [0.847, 10.829, 9.67], [3.627, 2.878, 3.782], [10.447, 0.429, 7.658], [4.791, 10.902, 4.453], [10.679, 6.063, 8.302], [9.534, 7.99, 1.418], [5.852, 6.631, 7.15], [2.346, 9.871, 2.901], [8.181, 1.41, 6.311], [1.328, 8.225, 8.755], [0.585, 6.475, 4.825], [7.632, 7.159, 2.58], [6.938, 8.03, 4.914], [5.78, 10.317, 2.085], [1.753, 4.637, 3.311], [9.843, 8.976, 8.816], [10.933, 8.315, 6.506], [5.026, 10.046, 11.113], [11.128, 6.858, 10.924], [7.535, 7.48, 0.27], [8.596, 4.427, 1.391], [7.753, 5.527, 4.605], [5.286, 7.9, 10.142], [5.919, 4.145, 3.286], [9.17, 11.2, 10.172], [0.656, 9.078, 0.931], [7.293, 10.708, 0.32], [8.098, 5.153, 7.407], [8.758, 2.04, 0.061], [2.443, 11.024, 0.624], [0.295, 0.163, 2.173], [6.268, 3.522, 5.752], [3.233, 9.092, 9.911], [5.058, 9.321, 6.588], [11.168, 4.305, 0.95]], "Si": [[6.604, 5.519, 7.97], [4.037, 10.152, 5.688], [11.086, 7.682, 1.118], [6.285, 6.783, 10.763], [2.128, 3.3, 4.14], [11.074, 1.362, 3.157], [0.535, 5.689, 3.424], [4.871, 3.028, 2.772], [5.859, 0.116, 3.349], [9.986, 3.98, 2.044], [7.045, 4.1, 4.448], [10.977, 7.872, 5.002], [7.974, 7.093, 4.174], [1.399, 10.333, 1.676], [5.055, 4.234, 0.05]]}}, "structure_relaxed_by_dft": {"cubic_cell_side_angstrom": 11.212, "positions_angstrom": {"Al": [[10.532, 10.599, 8.996], [6.361, 8.167, 6.529], [11.005, 7.73, 8.093], [8.103, 3.663, 11.127]], "B": [[5.733, 3.19, 6.923], [6.033, 10.324, 0.787], [8.406, 8.918, 8.536], [1.909, 9.343, 4.111], [8.805, 1.403, 10.157], [8.243, 7.51, 1.435], [2.412, 7.918, 9.4], [4.589, 8.976, 10.4], [2.369, 3.705, 6.991], [7.989, 10.403, 10.442]], "Ge": [[3.657, 1.304, 7.69], [8.415, 1.351, 4.575], [2.475, 10.841, 10.135], [11.022, 5.119, 10.65], [9.404, 1.759, 7.451], [9.565, 4.739, 8.131], [2.67, 5.04, 9.285]], "O": [[6.428, 3.521, 10.819], [4.35, 3.445, 1.282], [8.487, 1.971, 8.957], [2.794, 9.215, 5.139], [9.488, 7.591, 4.365], [2.914, 6.722, 9.758], [0.603, 6.773, 2.225], [1.133, 4.393, 9.805], [10.233, 3.324, 7.34], [7.869, 8.42, 7.46], [10.066, 0.831, 4.341], [3.221, 0.045, 6.593], [5.78, 4.085, 7.949], [5.386, 5.767, 0.428], [5.546, 1.551, 2.708], [0.586, 8.978, 4.156], [2.605, 4.944, 7.539], [2.493, 2.595, 7.808], [6.879, 5.954, 9.478], [10.343, 4.854, 3.348], [5.169, 1.944, 7.11], [10.169, 2.402, 2.318], [7.627, 9.489, 9.537], [8.153, 2.989, 4.019], [9.419, 4.477, 9.96], [7.358, 0.136, 3.939], [3.648, 0.611, 9.325], [3.942, 4.169, 10.05], [1.148, 2.048, 3.775], [2.025, 3.592, 5.699], [0.854, 10.843, 9.658], [3.63, 2.877, 3.778], [10.425, 0.404, 7.626], [4.783, 10.888, 4.473], [10.667, 6.044, 8.325], [9.532, 7.994, 1.399], [5.826, 6.616, 7.122], [2.346, 9.884, 2.921], [8.15, 1.444, 6.303], [1.321, 8.228, 8.749], [0.579, 6.462, 4.83], [7.619, 7.178, 2.567], [6.917, 8.048, 4.907], [5.772, 10.274, 2.1], [1.749, 4.625, 3.31], [9.827, 8.951, 8.822], [10.889, 8.293, 6.512], [5.017, 10.033, 11.104], [11.12, 6.853, 10.896], [7.54, 7.449, 0.251], [8.564, 4.429, 1.393], [7.719, 5.536, 4.581], [5.279, 7.884, 10.129], [5.911, 4.135, 3.232], [9.158, 11.19, 10.137], [0.697, 9.057, 0.926], [7.283, 10.705, 0.333], [8.087, 5.143, 7.367], [8.731, 2.037, 0.075], [2.45, 11.028, 0.639], [0.271, 0.15, 2.163], [6.235, 3.522, 5.702], [3.229, 9.082, 9.9], [5.062, 9.326, 6.618], [11.131, 4.303, 0.949]], "Si": [[6.588, 5.504, 7.937], [4.03, 10.132, 5.706], [11.082, 7.675, 1.11], [6.278, 6.759, 10.736], [2.125, 3.282, 4.131], [11.047, 1.353, 3.147], [0.531, 5.677, 3.426], [4.857, 3.009, 2.748], [5.843, 0.101, 3.355], [9.955, 3.971, 2.047], [7.022, 4.104, 4.41], [10.951, 7.861, 5.003], [7.946, 7.104, 4.161], [1.404, 10.323, 1.682], [5.045, 4.205, 0.033]]}}, "run_times": ["melt and quench on the learned potential PET-MAD-S 1.6 (with VASP's single points, to correct its pressure), 6 runs (98 to 101 atoms): 7,236 to 15,382 s each on 4 vCPUs (AMD EPYC).", "r²SCAN+rVV10 relaxation in VASP, 6 runs (98 to 101 atoms): 413 to 1,381 s each on 16 vCPUs (AMD EPYC, Intel Xeon).", "r²SCAN response to a field in VASP, 4 runs (98 to 101 atoms): 1,311 to 2,363 s each on 16 vCPUs (AMD EPYC, Intel Xeon).", "r²SCAN response to a field in VASP (again, by damped steps, as the Born charges had missed their sum rule), 2 runs (98 to 101 atoms): 1,867 to 2,496 s each on 16 vCPUs (AMD EPYC).", "r²SCAN+rVV10 force constants in VASP, 4 runs (98 to 101 atoms): 984 to 1,288 s each on 16 vCPUs (AMD EPYC, Intel Xeon).", "r²SCAN+rVV10 elastic constants in VASP, 5 runs (98 to 101 atoms): 1,724 to 2,266 s each on 16 vCPUs (AMD EPYC, Intel Xeon).", "HSE06 levels in VASP, 4 runs (98 to 101 atoms): 185 to 230 s each on 16 vCPUs (AMD EPYC, Intel Xeon).", "r²SCAN optical spectrum in VASP, 4 runs (98 to 101 atoms): 354 to 863 s each on 16 vCPUs (AMD EPYC, Intel Xeon).", "r²SCAN+rVV10 elastic constants in VASP, with no result: 2,443 s on 16 vCPUs (Intel Xeon)."]}